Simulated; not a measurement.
{"material": "amorphous SiO₂/largely crystalline HfO₂ with an oxide layer of 75% Be and 25% Ti", "family": "dipole layers between amorphous silica and largely crystalline hafnia", "design": {"dopant": "Ti", "codopant": "Be", "share": 75}, "added_cations_1e14_per_cm2": {"Be": 5.44, "Ti": 1.81}, "method": "Learned potentials made this structure. NEP89 quenched the two films, and PET-MAD relaxed them, and then, with every mass set to 25 u, melted the middle of the stack at 5000 K, held it at 3200 K for 4.5 ps, cooled it to 1400 K in 9 ps and then to 100 K, and relaxed it. r²SCAN at 500 eV (PAW, Γ point, dipole correction) then relaxed it for up to 12 steps, towards 0.12 eV/Å. Atoms tagged 0 stayed where the potentials put them, and those tagged 2 moved as one body. The undoped stacks' and crystalline oxides' values were calculated beforehand in the DFT code, with the same PAW files. A threshold shift is the vacuum step of a blank, which is the same stack with a layer of HfO₂, less this stack's.", "check_against_measurements": "This method missed its check: for six elements, differences between mean shifts were 0.32 V off, where 0.25 was allowed and predicting no change gives 0.44. That supports a large change's direction, and not its size. The other quantities are unchecked. No measured shift was compared for Be. Measured with Ti alone, in other stacks: about +0.25 V for 1 nm of its oxide (Maeng et al., Applied Physics Letters 96, 082905, 2010).", "limits": "There is no silicon channel, gate metal or fixed charge, and the layer was put at the interface by hand. The potentials have no explicit long-range electrostatics. PET-MAD's energies favour large dipoles more than r²SCAN's do, so it probably exaggerates differences between layers. The slab's free faces can set its gap. The melt's height is fixed by an assumed volume for each oxide, which the added thickness mostly repeats.", "note": "This is one small glass. Its step scatters from glass to glass by 0.6 to 1.2 V, depending on the layer, so only the mean of many is a prediction. A state's shares are as the DFT code divides it among the atoms, and another division would give other shares.", "zero_of_the_shifts": "The blank only adds HfO₂ to HfO₂, which should shift nothing, yet its vacuum step lies 0.26 ± 0.05 V from that of the stack with no layer, for an unknown cause. So the zero of these shifts is unsure by about that much, and those from the blank were mostly more negative than the measured ones.", "threshold_shift_of_all_cells_V": {"mean": 0.125, "standard_error": 0.074, "cells": 128, "mean_from_the_stack_with_no_layer": 0.389}, "r2SCAN": {"vacuum_step_hafnia_less_silica_eV": -0.701, "slab_gap_eV": 3.141, "highest_filled_state_shares": {"O": 0.95, "Si": 0.0, "Hf": 0.05, "Be": 0.0, "Ti": 0.0}, "lowest_empty_state_shares": {"O": 0.21, "Si": 0.0, "Hf": 0.05, "Be": 0.0, "Ti": 0.73}, "threshold_shift_V": -0.995, "largest_force_left_eV_per_angstrom": 0.092, "dopants": {"Be": {"effective_coordination_number": 3.39, "oxygen_bond_angstrom": 1.609, "share_of_its_oxygens_on_Si": 0.3, "share_of_its_oxygens_on_Hf": 0.8}, "Ti": {"effective_coordination_number": 4.3, "oxygen_bond_angstrom": 1.867, "share_of_its_oxygens_on_Si": 0.11, "share_of_its_oxygens_on_Hf": 0.89}}, "Si_O_Si_bridges": 43, "oxygens_on_one_Si": 10, "O_O_bonds": 0}, "structure_from_the_learned_potentials": {"cell_angstrom": [10.5, 10.5, 28.0], "elements": "O O O O O Si Si O O O O O O O Si O O Si O O O Si Si Si Si O O Si O O O Si O Si O O O O O O O Si O O O Si O Si O O Si Si O O Si O Si O O Si Si O O O Si O Si O O Si O Si O O O O Hf Hf O Hf Hf O O O O O O O O Hf O O Hf Hf O Hf O Hf Hf O O O Hf O Hf Hf O Hf O Hf O O O O Hf O Hf Hf O Hf O Hf O Hf O O O O O O O O O O O O O O O Hf Hf Hf O O Be O Be O O O O Be Be O O O O Be Ti Be O Ti", "tags": "000100001100000111100001011101001111100100100110101111101101001110011110211212212211111222212122211111211222112122121222111211122212112221212112111111111111111111", "positions_angstrom": [[8.595, 2.858, 5.191], [7.49, 2.323, 7.501], [4.572, 2.184, 7.786], [0.297, 4.872, 17.33], [8.938, 7.068, 8.443], [7.246, 3.088, 6.092], [4.482, 1.883, 6.196], [7.182, 4.684, 6.375], [7.995, 3.69, 12.11], [5.932, 2.337, 10.074], [0.291, 10.341, 7.856], [3.583, 8.041, 5.739], [9.866, 8.601, 6.15], [5.073, 6.066, 6.303], [10.054, 2.414, 5.793], [2.19, 9.433, 10.394], [2.444, 5.442, 11.984], [4.674, 1.61, 9.274], [5.658, 4.846, 17.205], [5.875, 2.416, 5.512], [7.478, 7.368, 6.341], [3.532, 6.531, 6.343], [8.811, 2.454, 8.423], [4.982, 2.305, 11.429], [6.568, 6.095, 6.878], [8.916, 3.626, 9.545], [6.685, 9.908, 14.125], [3.919, 5.128, 11.356], [2.935, 6.519, 7.864], [3.581, 4.863, 9.788], [10.207, 0.818, 5.455], [3.209, 9.513, 6.327], [8.397, 4.059, 16.791], [0.781, 8.995, 11.11], [0.623, 6.011, 14.954], [1.33, 8.624, 14.888], [8.972, 1.124, 9.336], [2.65, 5.409, 5.53], [6.499, 6.269, 8.499], [4.662, 0.004, 9.45], [4.184, 0.282, 5.951], [2.167, 3.931, 6.071], [1.078, 5.694, 9.649], [8.343, 9.506, 7.968], [10.048, 2.59, 7.403], [7.704, 6.762, 9.47], [5.05, 6.283, 11.601], [9.527, 10.202, 8.865], [8.223, 5.811, 10.638], [0.786, 3.398, 5.367], [5.439, 10.173, 13.065], [0.222, 7.53, 15.233], [10.04, 9.285, 10.083], [3.629, 2.009, 10.519], [1.016, 5.84, 11.275], [2.064, 4.099, 7.705], [3.52, 9.337, 9.469], [1.076, 3.112, 14.844], [1.741, 9.798, 5.731], [8.903, 4.397, 10.964], [8.673, 8.107, 7.173], [3.147, 9.31, 7.929], [0.719, 7.398, 11.513], [5.61, 1.149, 12.35], [5.461, 7.764, 10.978], [3.262, 2.797, 5.666], [2.335, 5.307, 8.776], [4.283, 7.988, 9.9], [0.494, 9.775, 12.458], [7.913, 3.955, 13.721], [6.942, 7.897, 10.323], [0.245, 10.005, 6.266], [3.944, 2.836, 22.742], [4.951, 2.782, 19.056], [3.956, 10.058, 13.654], [1.503, 2.836, 22.803], [10.26, 1.149, 18.49], [2.652, 4.585, 22.377], [9.152, 8.085, 20.788], [5.306, 5.951, 15.402], [0.064, 6.334, 21.278], [9.193, 9.84, 22.739], [8.227, 1.301, 17.76], [4.235, 7.574, 15.044], [4.296, 1.751, 16.866], [3.016, 9.206, 17.395], [4.63, 3.774, 12.144], [9.192, 2.839, 22.741], [6.751, 2.837, 22.796], [2.651, 1.085, 22.376], [6.432, 1.088, 20.977], [5.514, 8.945, 12.029], [7.898, 4.587, 22.37], [4.036, 4.63, 18.642], [1.503, 9.833, 22.801], [0.066, 2.837, 21.272], [9.155, 1.093, 20.785], [8.257, 0.634, 15.83], [3.71, 0.895, 18.575], [5.072, 10.071, 16.016], [3.947, 4.584, 14.775], [10.19, 7.72, 16.763], [2.652, 8.084, 22.378], [6.656, 1.754, 15.786], [10.094, 4.391, 15.509], [5.314, 6.337, 21.268], [6.428, 4.588, 20.979], [7.899, 8.086, 22.37], [6.38, 4.262, 14.198], [3.024, 2.902, 15.643], [3.904, 1.088, 20.791], [1.81, 1.089, 18.376], [6.752, 6.338, 22.794], [3.945, 9.84, 22.748], [9.294, 7.951, 18.488], [3.903, 8.091, 20.791], [4.032, 8.016, 18.562], [7.901, 1.088, 22.368], [1.18, 1.086, 20.987], [0.067, 9.835, 21.272], [10.488, 6.427, 19.142], [9.141, 4.616, 18.659], [2.681, 6.328, 18.413], [5.314, 2.837, 21.269], [2.836, 3.869, 17.351], [7.81, 9.292, 16.592], [10.359, 2.985, 19.191], [1.178, 4.588, 20.991], [1.505, 6.334, 22.809], [3.948, 6.337, 22.745], [10.164, 9.711, 19.072], [6.753, 9.838, 22.796], [4.892, 9.796, 19.147], [7.616, 3.451, 19.146], [9.149, 4.593, 20.786], [3.901, 4.591, 20.788], [9.193, 6.336, 22.75], [8.872, 2.869, 14.472], [1.18, 8.081, 20.989], [3.172, 9.292, 15.304], [5.314, 9.838, 21.273], [6.79, 2.918, 17.539], [10.253, 1.303, 16.43], [6.43, 8.088, 20.979], [5.172, 1.239, 15.623], [5.221, 6.305, 19.199], [6.364, 6.337, 18.065], [2.167, 0.81, 15.263], [6.891, 7.088, 14.766], [7.902, 6.451, 18.395], [9.478, 7.935, 14.17], [1.184, 5.891, 18.135], [8.315, 6.859, 14.236], [10.352, 4.762, 11.655], [5.626, 7.467, 17.135], [8.72, 5.345, 14.135], [4.504, 2.201, 14.461], [10.065, 9.358, 13.575], [6.306, 8.779, 15.7], [4.944, 3.604, 13.937], [9.613, 0.133, 14.329], [0.537, 1.28, 14.803]]}, "structure_after_r2SCAN": {"cell_angstrom": [10.5, 10.5, 28.0], "elements": "O O O O O Si Si O O O O O O O Si O O Si O O O Si Si Si Si O O Si O O O Si O Si O O O O O O O Si O O O Si O Si O O Si Si O O Si O Si O O Si Si O O O Si O Si O O Si O Si O O O O Hf Hf O Hf Hf O O O O O O O O Hf O O Hf Hf O Hf O Hf Hf O O O Hf O Hf Hf O Hf O Hf O O O O Hf O Hf Hf O Hf O Hf O Hf O O O O O O O O O O O O O O O Hf Hf Hf O O Be O Be O O O O Be Be O O O O Be Ti Be O Ti", "tags": "000100001100000111100001011101001111100100100110101111101101001110011110211212212211111222212122211111211222112122121222111211122212112221212112111111111111111111", "positions_angstrom": [[8.595, 2.858, 5.191], [7.49, 2.323, 7.501], [4.572, 2.184, 7.786], [-0.036, 5.612, 17.535], [8.938, 7.068, 8.443], [7.246, 3.088, 6.092], [4.482, 1.883, 6.196], [7.182, 4.684, 6.375], [7.994, 3.901, 12.252], [5.879, 2.453, 10.09], [0.291, 10.341, 7.856], [3.583, 8.041, 5.739], [9.866, 8.601, 6.15], [5.073, 6.066, 6.303], [10.054, 2.414, 5.793], [2.089, 9.523, 10.378], [2.416, 5.563, 11.974], [4.621, 1.714, 9.309], [5.328, 5.655, 17.257], [5.875, 2.416, 5.512], [7.478, 7.368, 6.341], [3.532, 6.531, 6.343], [8.811, 2.454, 8.423], [4.914, 2.49, 11.438], [6.568, 6.095, 6.878], [8.879, 3.603, 9.604], [6.507, 10.261, 14.245], [3.9, 5.298, 11.361], [2.935, 6.519, 7.864], [3.595, 4.959, 9.802], [10.207, 0.818, 5.455], [3.209, 9.513, 6.327], [8.12, 4.884, 16.805], [0.693, 9.076, 11.14], [0.428, 6.692, 15.167], [0.909, 9.349, 14.9], [8.975, 1.124, 9.324], [2.65, 5.409, 5.53], [6.499, 6.269, 8.499], [4.547, 0.119, 9.506], [4.184, 0.282, 5.951], [2.167, 3.931, 6.071], [1.082, 5.745, 9.638], [8.343, 9.506, 7.968], [10.048, 2.59, 7.403], [7.679, 6.812, 9.472], [5.01, 6.459, 11.67], [9.527, 10.202, 8.865], [8.194, 5.851, 10.622], [0.786, 3.398, 5.367], [5.329, 10.387, 13.096], [-0.085, 8.183, 15.436], [9.974, 9.263, 10.073], [3.568, 2.19, 10.518], [0.984, 5.932, 11.259], [2.064, 4.099, 7.705], [3.436, 9.427, 9.49], [0.91, 3.74, 15.068], [1.741, 9.798, 5.731], [8.878, 4.452, 10.994], [8.673, 8.107, 7.173], [3.147, 9.31, 7.929], [0.684, 7.479, 11.534], [5.511, 1.354, 12.385], [5.451, 7.933, 11.038], [3.262, 2.797, 5.666], [2.335, 5.307, 8.776], [4.247, 8.132, 9.988], [0.368, 9.938, 12.413], [7.839, 4.391, 13.815], [6.906, 7.959, 10.315], [0.245, 10.005, 6.266], [3.444, 3.667, 22.873], [4.378, 3.643, 19.278], [3.812, 10.269, 13.582], [1.003, 3.666, 22.933], [10.03, 1.937, 18.602], [2.152, 5.416, 22.508], [8.652, 8.915, 20.919], [4.972, 6.49, 15.398], [-0.436, 7.165, 21.409], [8.693, 10.671, 22.869], [8.099, 2.183, 17.691], [3.77, 7.976, 15.185], [4.287, 2.508, 16.985], [2.581, 9.662, 17.306], [4.625, 3.968, 12.136], [8.692, 3.67, 22.872], [6.251, 3.668, 22.926], [2.151, 1.915, 22.507], [5.932, 1.918, 21.108], [5.568, 9.108, 12.112], [7.398, 5.417, 22.5], [3.619, 5.463, 18.719], [1.002, 10.664, 22.932], [-0.435, 3.667, 21.403], [8.655, 1.924, 20.915], [8.165, 1.249, 15.855], [3.454, 1.875, 18.758], [4.766, 10.64, 16.034], [3.846, 5.022, 14.621], [9.994, 8.42, 16.982], [2.151, 8.914, 22.509], [6.502, 2.223, 15.779], [9.948, 5.06, 15.691], [4.813, 7.168, 21.399], [5.928, 5.418, 21.109], [7.399, 8.917, 22.501], [6.292, 4.625, 14.247], [2.92, 3.487, 15.662], [3.404, 1.918, 20.921], [1.567, 1.973, 18.432], [6.252, 7.168, 22.925], [3.445, 10.67, 22.879], [8.87, 8.79, 18.58], [3.403, 8.922, 20.922], [3.625, 8.803, 18.652], [7.401, 1.918, 22.499], [0.68, 1.917, 21.117], [-0.433, 10.665, 21.402], [10.026, 7.241, 19.287], [8.714, 5.42, 18.78], [2.247, 7.072, 18.596], [4.814, 3.667, 21.4], [2.684, 4.67, 17.22], [7.638, 9.978, 16.823], [9.904, 3.77, 19.317], [0.678, 5.418, 21.122], [1.004, 7.165, 22.94], [3.447, 7.168, 22.876], [9.767, 10.531, 19.205], [6.252, 10.668, 22.927], [4.382, 10.634, 19.233], [7.115, 4.256, 19.085], [8.649, 5.423, 20.916], [3.4, 5.422, 20.919], [8.693, 7.167, 22.88], [8.781, 3.382, 14.717], [0.68, 8.912, 21.12], [2.899, 9.814, 15.303], [4.813, 10.668, 21.403], [6.602, 3.684, 17.359], [10.153, 1.718, 16.554], [5.929, 8.919, 21.11], [4.998, 1.751, 15.694], [4.81, 7.092, 19.294], [5.963, 7.125, 18.155], [2.065, 1.409, 15.249], [6.639, 7.602, 15.008], [7.505, 7.252, 18.484], [9.16, 8.492, 14.401], [0.736, 6.752, 18.304], [8.056, 7.367, 14.386], [10.344, 4.833, 11.644], [5.283, 8.329, 17.305], [8.554, 5.856, 14.162], [4.354, 2.616, 14.492], [10.162, 9.851, 13.746], [6.124, 9.388, 15.923], [4.882, 3.965, 13.931], [9.564, 0.757, 14.292], [0.392, 1.902, 14.932]]}, "run_times": ["melt and quench of 2 cells with the learned potential PET-MAD, 64 runs (162 atoms): 3,351 to 7,059 s each on 4 vCPUs (AMD EPYC).", "r²SCAN relaxation, 128 runs (162 atoms): 124 to 1,234 s each on 16 vCPUs (AMD EPYC, Intel Xeon).", "HSE06 single point, 4 runs (162 atoms): 381 to 1,154 s each on 16 vCPUs (AMD EPYC, Intel Xeon)."]}